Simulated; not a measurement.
{"formula": "CaGa2Al4", "space_group": "P4_2/mnm", "property": "relaxed structure and formation energy", "method": {"name": "r²SCAN", "program": "dft", "known_error": "On alloys and other crystals with few anions or none in our tests, it missed measured formation enthalpies by 0.05 eV per atom and volumes by 1.5% on average. Its competing phases and elements may have used any of our builds. Put on one zero, their energies agreed within 0.13 meV per atom in nine of ten, but about one magnetic run in fifty ended in another state."}, "notes": ["A learned potential took the relaxation's first steps, and DFT finished it. No distortion of lower symmetry was looked for, except any that an order of spins or orbitals brings, so the crystal may be unstable against one.", "The hull is built from a list of measured and predicted phases of these elements, in the same method. Most of those were relaxed by a learned potential and then loosely by DFT, which in a few left the potential's cell as it was.", "The states at the Fermi level are averaged over about 0.1 eV.", "The formation energy is relative to fcc Ca, α-Ga and fcc Al.", "Our list of phases has no other structure of this formula, so none was compared."], "structure": {"cell": {"a": 8.035, "c": 4.068}, "sites": [["Ca", "2a", 0, 0, 0], ["Ga", "4f", 0.2881, 0.2881, 0], ["Al", "8i", 0.1599, 0.5821, 0]], "relaxed_in": "r²SCAN", "before_relaxation": {"source": "a calculated one from the Alexandria database", "space_group": "P4_2/mnm", "cell": {"a": 8, "c": 4.195}, "sites": [["Ca", "2a", 0, 0, 0], ["Ga", "4f", 0.2891, 0.2891, 0], ["Al", "8i", 0.1573, 0.5859, 0]]}}, "values": {"formation_energy_eV_per_atom": -0.236, "energy_above_hull_meV_per_atom": 53, "cohesive_energy_eV_per_atom": 3.4, "band_gap_eV": 0.0, "states_at_fermi_level_per_eV_per_atom": 0.23, "unenhanced_sommerfeld_coefficient_mJ_per_K2_per_mol_of_atoms": 0.54, "density_g_per_cm3": 3.64, "volume_Å3_per_atom": 18.76, "magnetic_order": "none", "dimensions_of_bonding": 3, "is_polar": false, "nearest_neighbours_Å": {"Ga–Al": 2.58, "Ca–Ga": 3.15}, "neighbours": {"Ca": "6 Ga (4 at 3.15 and 2 at 3.27 Å) and 12 Al (8 at 3.47 and 4 at 3.59 Å)", "Ga": "6 Al (2 at 2.58 and 4 at 2.65 Å) and 3 Ca (2 at 3.15 and 1 at 3.27 Å)", "Al": "3 Ga (1 at 2.58 and 2 at 2.65 Å), 6 Al (4 at 2.88, 1 at 2.89 and 1 at 2.93 Å) and 3 Ca (2 at 3.47 and 1 at 3.59 Å)"}, "lowest_mixture_of_other_formulas": [{"formula": "CaGa2Al2", "space_group": "I4/mmm", "share_of_atoms": 0.714, "formation_energy_eV_per_atom": -0.405, "structure_is_from": "the Materials Project"}, {"formula": "Al", "share_of_atoms": 0.286}], "energy_above_that_mixture_meV_per_atom": 53}, "notes_on_the_results": {"notes": ["No moments survive from a start with parallel spins."]}, "run_times": {"relaxation_and_ground_state": ["The learned potential PET-MAD, first guess at the structure, which DFT may not use (14 atoms): 11 s on 4 vCPUs (Intel Xeon).", "r²SCAN single point, 4 runs (14 atoms): from 12 s (108 k-points, light settings) to 26 s (350 k-points) on 4 vCPUs, summing to 69 s.", "r²SCAN relaxation (14 atoms, 160 k-points, 6 steps): 9 s on 16 vCPUs (AMD EPYC).", "r²SCAN single point with band energies (14 atoms, 160 k-points, bands at 108 k-points): 8 s on 16 vCPUs (AMD EPYC).", "Together these used 9.9 vCPU-minutes."]}}